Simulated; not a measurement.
{"formula": "Ti2NbMo", "space_group": "Cmcm", "property": "Bader charges", "method": {"name": "r²SCAN, with Bader's analysis of the density", "program": "our DFT code", "known_error": "In our tests on over 100 crystals, our DFT code's and VASP's mean charges of an element differed by 0.01 e in the median, and by about 0.3 e at most, in perchlorates, where our DFT code's match a calculation with all the electrons."}, "notes": ["A Bader charge is not an oxidation state: in a salt it's usually smaller, and in an alloy it also counts how the atoms share the space.", "Our own script averages the atoms' charges, and gives any maximum of the density on a bond between two like atoms of a non-metal or metalloid to those atoms.", "Electrons between the atoms, as in an electride, count as an atom's unless the density has a maximum there."], "values": {"mean_charges_e": {"Ti": 0.81, "Nb": -0.46, "Mo": -1.16}, "mean_basin_volumes_Å3": {"Ti": 12.4, "Nb": 21.0, "Mo": 21.1}}, "structure": {"cell": {"a": 8.969, "b": 9.398, "c": 3.177}, "sites": [["Ti", "8g", 0.2338, 0.1268, 0.25], ["Nb", "4c", 0, 0.373, 0.25], ["Mo", "4c", 0, 0.8772, 0.25]], "relaxed_in": "r²SCAN", "starting_structure": "a calculated one from the Alexandria database"}, "ground_state": {"method": "r²SCAN", "program": "our DFT code", "energy_above_hull_meV_per_atom": 41, "magnetic_order": "none"}, "run_times": {"this_property": ["Our DFT code, r²SCAN single point with Bader charges (8 atoms, 648 k-points): 58 s on 4 vCPUs (Intel Xeon)."]}}